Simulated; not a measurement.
{"formula": "NaCaRhCl6", "space_group": "P-31c", "property": "orbital make-up of the electronic states", "method": {"name": "r²SCAN+rVV10, with Löwdin's projections of the states", "program": "our DFT code", "known_error": "In our tests on 61 crystals, our DFT code and VASP agreed within 0.05 eV on a centre and 1 point on a share nine times in ten, but another choice of orbitals often changes a share by 10 to 60% of itself, and typically moves a centre by 0.1 eV, or by 0.3 for an early metal's d and 0.7 for a metal's p."}, "notes": ["Our DFT code projects the states on free atoms' orbitals, made orthogonal by Löwdin's method, and our own script averages over energy, so counts and shares are approximate.", "A shell's centre is the mean energy of the middle 80% of its filled states, over all its element's atoms, and its marks are the means around their 10% and 90% points. Its count includes its share of the bonds, so a formally empty shell has one too.", "Energies are from the valence-band top, and states are counted down to −12 eV, or −17 for Cl 3p. A shell may have gaps between its marks, so its centre is a mean and needn't be a level. Weight in a distant band can pull a mark far out, and the centre too.", "The shares of the highest filled and the lowest empty state are means over any states that are degenerate with them. Those within 0.3 eV can differ, since a flatter band nearby can outweigh that state.", "The rest of the states lies in shells that aren't named, such as most elements' outer s, or in no orbital, as between the atoms. Most metals' empty p shells aren't projected on, so their neighbours' counts and shares take in part of that weight.", "The empty d shell of Ca is projected on for the shares, and not for the counts.", "The d shell of Ca is wide enough to take in part of the neighbours' states, so its weight in the filled states can be too high.", "The remaining notes are on the crystal's structure and ground state.", "In our tests on compounds of Rh, Ir, Pd, Pt or Au with oxygen or a halogen, the gap in r²SCAN+rVV10 was typically 30 to 50% narrower than HSE06's, which may itself be too wide."], "values": {"filled_shells": {"Rh 4d": {"electrons_per_atom": 7.6, "centre_eV": -2.0, "lower_mark_eV": -4.3, "upper_mark_eV": -0.1}, "Cl 3p": {"electrons_per_atom": 5.5, "centre_eV": -2.45, "lower_mark_eV": -4.2, "upper_mark_eV": -0.9}}, "shares_within_0.3_eV_of_the_valence_band_top_percent": {"Rh 4d": 59, "Cl 3p": 39, "Ca 3d": 1, "the rest": 1}, "shares_within_0.3_eV_of_the_conduction_band_bottom_percent": {"Rh 4d": 51, "Cl 3p": 41, "Ca 3d": 1, "the rest": 6}, "shares_of_the_highest_filled_state_percent": {"Rh 4d": 55, "Cl 3p": 43, "Ca 3d": 1, "the rest": 1}, "shares_of_the_lowest_empty_state_percent": {"Rh 4d": 52, "Cl 3p": 37, "Ca 3d": 1, "the rest": 10}}, "structure": {"cell": {"a": 6.548, "c": 11.671}, "sites": [["Na", "2b", 0, 0, 0], ["Ca", "2c", "1/3", "2/3", 0.25], ["Rh", "2d", "2/3", "1/3", 0.25], ["Cl", "12i", 0.0417, 0.3764, 0.6309]], "relaxed_in": "r²SCAN+rVV10", "starting_structure": "a calculated one from the Alexandria database"}, "ground_state": {"method": "r²SCAN+rVV10", "program": "our DFT code", "energy_above_hull_meV_per_atom": 37, "magnetic_order": "none"}, "run_times": {"this_property": ["Our DFT code, r²SCAN+rVV10 single point with density of states, 2 runs (18 atoms, 75 k-points, 500-point k-mesh for the density of states): 27 to 30 s each on 16 vCPUs (Intel Xeon).", "Of these, the runs added for the analysis of the shells (methods run: r²SCAN+rVV10) used 8.0 vCPU-minutes.", "Of these, the runs added for the analysis of the band edges (methods run: r²SCAN+rVV10) used 7.2 vCPU-minutes.", "A calculation may also rest on runs that weren't added for it."]}}